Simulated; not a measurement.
{"formula": "Cu2SiTe3", "space_group": "Cc", "property": "point defect", "of": {"defect": "Tb on Cu's site", "site": ["Cu", "4a", 0, 0.0851, 0]}, "method": {"name": "r²SCAN+rVV10 supercell at one k-point, searched from several starting structures in PBEsol, corrected for its size, and set against HSE06's band edges, with the 4f electrons of Tb held in the core, as many as Tb³⁺ has", "program": "VASP 6.6.1, with our DFT code for the band edges and the permittivity, and pydefect 0.10.1 for the correction", "known_error": "This sort of defect wasn't checked systematically, but donors' levels deeper than 0.1 eV were 0.4 eV from measured ones on average, and anion vacancies' 0.6 eV; any level at which the 4f shell of Tb gains or loses an electron is missing, and so is any charge that needs one; formation energies were 0.5 eV off for Schottky and Frenkel pairs, nearly all in halides, and a like calculation of neutral oxygen vacancies was 0.8 eV off."}, "notes": ["Charges from +2 to 0 were calculated, in a supercell of 48 atoms whose images lie 11.0 Å apart. There, at one mean-value k-point, away from Γ, VASP relaxed ten defect structures with PBEsol, and then, with r²SCAN+rVV10, the best at each charge that the defect held. A relaxation stops, often at its first step in the second functional, once it is predicted to gain under 4 meV more in the first or 8 meV in the second, and that gain is counted. One that runs out of steps may have up to 50 meV left. The size correction (after Kumagai and Oba) uses a static permittivity of 11.8 to 14.0 by axis, from our DFT code's perturbation theory with r²SCAN. That functional gives this crystal a direct gap of only 0.52 eV, so the permittivity is a rough one, from a coarse k-mesh that avoids the points of high symmetry. Of two sites it is on the one that is lowest at a charge of +2, by 0.35 eV in PBEsol. Its other charges were started only there, and on another site its levels may differ.", "The remaining notes are on the crystal's structure and ground state.", "The ground state's two gaps alone don't show whether spin–orbit coupling has inverted the bands.", "r²SCAN+rVV10 puts Cu's and Ag's filled d levels too high, so such a compound's gap is typically 0.6 to 1.1 eV too narrow, and can close.", "With spin–orbit coupling a gap in r²SCAN+rVV10 is usually too narrow, unless the bands are inverted, so it needn't be nearer the real one than the gap without."], "caution": "Some of these results are doubtful; see the notes after them.", "values": {"host_band_gap_eV": 0.87, "stable_charges": [2, 0], "further_charges_may_be_stable": true, "transition_levels": [{"charges": "+2/0", "above_valence_band_eV": 0.26, "below_conduction_band_eV": 0.61}], "formation_energy_with_fermi_level_at_valence_band_top_eV": {"+2": 2.17, "+1": 2.48, "0": 2.69}, "formation_energy_with_fermi_level_in_mid_gap_eV": 2.69, "growth_for_these_energies": {"favours_the_defect": "most", "chemical_potentials_from_elements_at_0_K_eV": {"Tb": -4.01, "Cu": -0.1}, "in_equilibrium_with": ["the phases into which the crystal would decompose, in its place", "solid Cu₄Si from our own calculations", "solid Si₂Te₃ from our own calculations", "solid Cu₃SiTe₄ from Alexandria", "solid Tb₅Te₉ from the Materials Project"]}, "capture_of_a_carrier": {"charge_before": 2, "captures": "electron", "zero_phonon_line_eV": 0.56, "relaxation_energy_eV": 0.29, "mean_phonon_energy_meV": 15, "huang_rhys_factor": 19.5, "classical_barrier_to_nonradiative_capture_eV": 0.06, "emission_peak_if_radiative_eV": null, "emission_width_at_300_K_eV": null}}, "structure": {"cell": {"a": 7.191, "b": 12.532, "c": 7.208, "beta": 108.97}, "sites": [["Cu", "4a", 0, 0.0851, 0], ["Cu", "4a", 0.0127, 0.2534, 0.5045], ["Si", "4a", 0.0219, 0.415, 0.0201], ["Te", "4a", 0.3799, 0.084, 0.1345], ["Te", "4a", 0.3858, 0.2481, 0.6329], ["Te", "4a", 0.391, 0.4151, 0.1265]], "relaxed_in": "r²SCAN+rVV10", "starting_structure": "a calculated one from the Materials Project"}, "ground_state": {"method": "r²SCAN+rVV10", "program": "our DFT code", "energy_above_hull_meV_per_atom": 21, "magnetic_order": "none"}, "notes_on_the_results": {"notes": ["Aligned by the mean electrostatic potential, HSE06's valence-band top lies 0.38 eV below r²SCAN+rVV10's, and its conduction-band bottom 0.09 eV above r²SCAN+rVV10's, whose gap is 0.41 eV with the supercell's settings. These values leave out spin–orbit coupling, which narrows the ground state's gap by 0.15 eV. Unless it is said below, a deep level stays put while those edges move, so its depth changes by that edge's shift.", "The level (+2/0) takes more than one electron at once, but there the charge +1 lies 0.05 eV higher, so near that a negative U isn't shown.", "At a charge of +2, it has 2 Cu at 2.90 Å, 6 Te at 2.90 to 3.52 Å and 1 Si at 3.23 Å, where Cu had 4 Te at 2.54 to 2.59 Å (of which 1 Te is now 3.99 Å away), and lies 1.8 Å off the site. At a charge of 0, it has 2 Si at 2.66 to 3.10 Å, 1 Cu at 2.83 Å and 5 Te at 2.97 to 3.20 Å, where Cu had 4 Te at 2.54 to 2.59 Å (of which 1 Te is now 4.79 Å away), and lies 2.3 Å off the site.", "These energies put the crystal 21 meV per atom above its competing phases of other formulas, which is within the functional's error, so it is taken as level with them, which narrows the chemical potentials' range or fixes them.", "At a charge of +2 the defect can capture an electron from the conduction-band bottom, which frees 0.56 eV. The atoms then move, by 8.2 amu^½ Å in mass-weighted distance, and give 0.29 eV to phonons, so the emission peaks at 0.26 eV. Of that relaxation, 0.05 eV is the correction for the cell's size, mostly for the ions' polarisation beyond it. The motion and its forces are only those within the cell. By the forces that set off that motion, the phonons' mean energy is 15 meV, and so the Huang–Rhys factor is 19. That makes the band 0.16 eV wide at half its height in the cold, and 0.29 eV at 300 K. The two states' parabolas cross 0.06 eV up, which is the classical barrier to capture without light. Any error in HSE06's gap passes into these energies. This capture is at the level (+2/+1), 0.31 eV above the valence-band top and 0.56 eV below the conduction-band bottom. That isn't among the levels above, since the state at a charge of +1 misses being stable by 0.05 eV where it comes nearest. In that state, with one unpaired electron and 63% of the atoms' spin on one Tb, two Te and one Si, it has 1 Si at 2.79 Å, 2 Cu at 2.83 to 2.85 Å and 6 Te at 2.95 to 3.29 Å, where Cu had 4 Te at 2.54 to 2.59 Å (of which 1 Te is now 4.45 Å away), and lies 2.2 Å off the site. Stiff modes rule the phonons' mean energy, so the Huang–Rhys factor is a lower bound. This isn't the light of a transition within Tb's own d or f shells, which wasn't calculated. By these energies so much of what the capture frees goes to phonons that it would hardly give light, so its peak and width are only for information. In our tests in GaN, this method's emission peaks were 0.15 to 0.9 eV too low.", "The 4f electrons of Tb are held in the core, so any band edge, level or trapping that they would bring is left out. No run was made at a negative charge, since the search stops where PBEsol shows no level of the defect's own for more electrons, so such a state isn't ruled out. That near the valence-band top, and at so high a charge, (+2/0) may not lie in the gap at all, given the error of the correction for the cell's size.", "These further numbers aren't settled. At a charge of +1 the search for a trapped electron found one that is bound by 0.42 eV, but only 17% of it lies on its leading atom. The distortion that traps the electron costs 0.32 eV, so that its light would peak at 0.13 eV.", "The level (+2/0) lies inside r²SCAN's own valence band, and would leave the gap if it moved with that edge to HSE06's. At a charge of 0 it has moved so far that it is really an interstitial beside a vacancy. Only the nearest neighbours are listed, so longer bonds may be left out.", "The remaining notes are on the crystal's structure and ground state.", "Only estimates put some other structures of this formula higher, so one may still be lower. They rest on stored DFT results in our DFT code's r²SCAN, shifted by a fit to the scale of our DFT code's r²SCAN+rVV10. Only the shift depends on structures that a learned potential relaxed."]}, "run_times": {"this_property": ["Our DFT code, r²SCAN single point (12 atoms, 36 k-points): 15 s on 4 vCPUs (Intel Xeon 6975P-C).", "Our DFT code, r²SCAN single point (12 atoms, 135 k-points): 18 s on 16 vCPUs (AMD EPYC).", "Our DFT code, r²SCAN single point with band energies (12 atoms, 80 k-points, bands at 146 k-points): 3 s on one H100 GPU.", "Our DFT code, r²SCAN single point with band energies (12 atoms, 80 k-points, bands at 37 k-points): 42 s on 4 vCPUs (Intel Xeon Platinum 8488C).", "Our DFT code, r²SCAN single point with band energies (12 atoms, 80 k-points, bands at 15 k-points): 9 s on 16 vCPUs (AMD EPYC).", "Our DFT code, HSE06 single point with band energies (12 atoms, 60 k-points, bands at 4 k-points): 4.3 min on 16 vCPUs (AMD EPYC).", "Our DFT code, HSE06 single point (12 atoms, 60 k-points): 3.3 min on 16 vCPUs (AMD EPYC).", "Our DFT code, r²SCAN single point with band energies (12 atoms, 4×4×4 k-mesh, bands at 4 k-points): 17 s on 4 vCPUs (Intel Xeon 6975P-C).", "Our DFT code, r²SCAN DFPT permittivity and Born charges with their ground state (12 atoms, 3×3×3 k-mesh): 14 min on 4 vCPUs (Intel Xeon 6975P-C).", "Our DFT code, r²SCAN DFPT Γ-point phonons with their ground state (12 atoms, 3×3×3 k-mesh): 40 min on 16 vCPUs (Intel Xeon).", "pydefect, finite-size charge corrections, 13 runs: 2 to 3 s each on 4 vCPUs, summing to 28 s.", "Its runs, timed or not, include those on the perfect crystal, and any on an element, but not those behind its hull of competing phases."]}}